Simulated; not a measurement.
{"formula": "SrNiGaGe2", "space_group": "I-4m2", "property": "Bader charges", "method": {"name": "r²SCAN, with Bader's analysis of the density", "program": "our DFT code", "known_error": "In our tests on over 100 crystals, our DFT code's and VASP's mean charges of an element differed by 0.01 e in the median, and by about 0.3 e at most, in perchlorates, where our DFT code's match a calculation with all the electrons."}, "notes": ["A Bader charge is not an oxidation state: in a salt it's usually smaller, and in an alloy it also counts how the atoms share the space.", "Our own script averages the atoms' charges, and gives any maximum of the density on a bond between two like atoms of a non-metal or metalloid to those atoms.", "Electrons between the atoms, as in an electride, count as an atom's unless the density has a maximum there."], "values": {"mean_charges_e": {"Sr": 1.35, "Ni": -0.26, "Ga": 0.2, "Ge": -0.64}, "mean_basin_volumes_Å3": {"Sr": 18.0, "Ni": 16.0, "Ga": 16.4, "Ge": 21.9}}, "structure": {"cell": {"a": 4.202, "c": 10.662}, "sites": [["Sr", "2a", 0, 0, 0], ["Ni", "2c", 0, 0.5, 0.25], ["Ga", "2d", 0, 0.5, 0.75], ["Ge", "4e", 0, 0, 0.3762]], "relaxed_in": "r²SCAN", "starting_structure": "a calculated one from the Alexandria database"}, "ground_state": {"method": "r²SCAN", "program": "our DFT code", "energy_above_hull_meV_per_atom": 95, "magnetic_order": "none"}, "run_times": {"this_property": ["Our DFT code, r²SCAN single point with Bader charges (5 atoms, 972 k-points): 21 s on 4 vCPUs (AMD EPYC)."]}}